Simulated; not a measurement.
{"material": "amorphous Ho₂O₃ on monolayer WSe₂", "family": "amorphous insulators on monolayer channels", "design": {"channel": "WSe2", "host": "Ho", "guest": null, "share": 0.4, "nitrogen": 0}, "what": "band alignment of amorphous Ho₂O₃ and monolayer WSe₂, as the mean of 16 stacks", "method": "A stack is periodic, with one perfect trigonal prismatic sheet of 12 formula units between the two faces of a film of the insulator. The film was melted and quenched alone by the learned potential PET-MAD, with every mass set to 25 u, and four hydrogens on each face, which extra anions balance (two H₂O in an oxide). Restraints kept it within 21 Å, the anions apart, and each hydrogen on an anion near its face. That potential, with D3's dispersion, laid the sheet on the film and set the stack's height. Then r²SCAN+rVV10 relaxed its atoms for up to about eight steps at Γ, and r²SCAN at one other k-point lined up the sheet and the film's middle by the potentials at their atoms. The insulator's edges are medians over 6 cells of the glass alone, which PET-MAD quenched and r²SCAN relaxed. They are from PBE0 with 1/ε∞ of exact exchange, in one snapshot of PET-MAD's zero-point and 300 K vibrations. The sheet is cut from the 2H crystal, as r²SCAN+rVV10 relaxes that. Its edges are the free sheet's in HSE06, each moved as spin–orbit coupling moves r²SCAN's. The code is our DFT code, but for the crystal, the spin–orbit shifts and the glass's ε∞, which are VASP's. The optical permittivity is from r²SCAN in VASP.", "check_against_measurements": {"summary": "This method failed its check, against 20 barriers for holes by photoemission on MoS₂ and WS₂ of one or more layers. A change of insulator was 1.31 eV off (root mean square), where 0.5 was allowed and predicting no change gives 1.28. The values were 1.0 eV off, and the worst, one each of TiO₂ and ZnO, 2.5 eV. Three changes of channel on silica were 0.95 eV off, against 0.57. Six conduction edges by internal photoemission were from 0.4 eV too low to 1.4 eV too high. These figures are from before hydrogen was tethered to the anions in the melt. The channel's gap, which the barrier for electrons subtracts, is unchecked, as are the density, the permittivity and the bonds.", "properties": {}}, "known_limit": "Where our DFT code holds a lanthanide's 4f shell in the core, it uses pslibrary's PAW files with an added f projector. That projector was set by agreement with VASP, so a repeat in VASP isn't wholly independent.", "caveats": ["The barriers rest on the dipoles of the film's faces, which the potential and the assumed amount of hydrogen set, and the standard errors leave that out. The potential feels no long-range field, and nothing keeps a film unpolarised. So a stack's barriers are for the film's middle, between faces whose own can differ by 2 eV. An insulator that is grown on a sheet may meet it quite differently, and its screening of the sheet's gap isn't included.", "A stack has a gap if r²SCAN gives it over 0.3 eV at its one k-point. The others are averaged in, and the mean is unsound if they are the majority.", "The learned potential treated Ho as Y. DFT has Ho with its 4f shell in the core, so the edges leave out any 4f levels.", "By our own rule, a cell is partly crystallised if its cations' strongest Bragg peak is over half a perfect crystal's. Glassy ones have 0.15 to 0.4 of it, and some lie between.", "The hybrid's gaps of these glasses can miss those of real films by about 2 eV either way. Silica's is 9.9 eV against a measured 8.9 (Afanas'ev and Stesmans, 2000).", "The quick quench leaves defects in some films, such as molecules of water, or silicon with under four anions."], "percent_of_stacks_with_a_gap": 100.0, "channel_gap_ev": 1.763, "values": {"electron_barrier_ev": 2.471, "hole_barrier_ev": 1.01, "insulator_gap_ev": 5.244, "density_g_cm3": 8.359, "optical_permittivity": 3.783}, "standard_errors_of_sampling": {"electron_barrier_ev": 0.088, "hole_barrier_ev": 0.078, "insulator_gap_ev": 0.078, "density_g_cm3": 0.037, "optical_permittivity": 0.019}, "standard_deviation_between_stacks_ev": 0.289, "with_the_glass_edges_from": {"r2scan": {"electron_barrier_ev": 1.839, "hole_barrier_ev": 0.007}, "hse06": {"electron_barrier_ev": 2.191, "hole_barrier_ev": 0.658}, "dielectric_dependent_pbe0_at_rest": {"electron_barrier_ev": 2.579, "hole_barrier_ev": 1.126}}, "partly_crystallised_but_counted_with_the_rest": {"stacks": "4 of 16", "cells_of_the_glass": "0 of 6"}, "estimate_for_four_sheets": {"how": "No such stack was calculated. Four free sheets' edges are placed by the potentials at their outermost sheet's atoms, in the monolayer's line-up. They are from a 6×6 k-mesh, which can widen the gap by about 0.1 eV.", "electron_barrier_ev": 2.587, "hole_barrier_ev": 1.067, "channel_gap_ev": 1.59}, "definitions": "The barrier for holes is the channel's valence edge less the insulator's, and that for electrons is the insulator's conduction edge less the channel's. By our own rule, the glass's valence edge passes over one filled level for every 20 anions, which in oxides usually puts it 0.2 to 0.7 eV under the highest, and with nitrogen can put it further. Its conduction edge passes over up to as many empty levels that are spread over fewer than ten atoms.", "run_times": ["r²SCAN and HSE06 on the channel in our DFT code, 2 runs (3 to 12 atoms): 24 to 45 s each on 16 vCPUs (AMD EPYC, Intel Xeon).", "melt, quench and vibrations of the glass with PET-MAD, 6 runs (95 atoms): 888 to 1,069 s each on 4 vCPUs (Intel Xeon).", "r²SCAN relaxation of the glass in our DFT code, 6 runs (95 atoms): 86 to 418 s each on 16 vCPUs (AMD EPYC).", "levels of the glass in our DFT code, once with HSE06 and twice with dielectric-dependent PBE0, 6 runs (95 atoms): 182 to 625 s each on 16 vCPUs (AMD EPYC, Intel Xeon).", "melt and quench of the film with PET-MAD, 16 runs (127 atoms): 2,087 to 2,541 s each on 4 vCPUs (AMD EPYC).", "relaxation of the sheet on the film with PET-MAD and D3, 16 runs (163 atoms): 475 to 734 s each on 4 vCPUs (AMD EPYC).", "r²SCAN+rVV10 relaxation of the stack in our DFT code, 16 runs (163 atoms): 100 to 213 s each on 16 vCPUs (AMD EPYC, Intel Xeon)."]}